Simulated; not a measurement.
{"step": "Al(CH3)3* + TiBr4* → Al(CH3)3Br* + TiBr3*", "face": "Al₃Ti(110)", "about": "Part of a network of reactions for the thermal atomic layer deposition of Al3Ti on itself. The slab was cut from the crystal at rev-vdW-DF2's lattice (a = 3.833, c = 8.610 Å), and is 8.1 Å thick, with its lowest 57% of atoms held and Al outermost. In rev-vdW-DF2 it had the lowest surface energy of 23 endings of 9 low-index faces that aren't polar, each in its smallest cell, at chemical potentials midway between those of the film's equilibria with its two neighbouring solids. In rev-vdW-DF2's tests of this slab with Cl, CO and an adatom, a finer k-mesh than the energies' moved an energy of adsorption by up to 0.03 eV (1.9%), a wider cell (where the site was the same) by 0.007 eV (0.5%), and more held layers by 0.07 eV (4.5%), where the percentages are of those energies' mean size.", "method": "Plane-wave PAW DFT in our DFT code. rev-vdW-DF2 made the structures and vibrations, from starts that learned potentials proposed, and r²SCAN+rVV10, optB88-vdW and RPBE are single points on those structures. optB88-vdW is close kin to rev-vdW-DF2, so their agreement shows little, and RPBE has no dispersion, so it binds large fragments too weakly. A star marks what is adsorbed. Each fragment is alone in its cell on a clean face, where a film that grows is crowded and rough. Energies are electronic, with no zero-point energy unless they say so. The slab is Al66Ti18, with its lowest 48 atoms held, in a cell of 1.40 nm² by 27.5 Å, with a dipole correction. Its k-mesh is 2×2 shifted for structures and 3×3 shifted for energies, which are extrapolated from a Gaussian smearing of 0.2 eV. Each energy had a search for lower electronic states. rev-vdW-DF2's also tested for a magnet, and the other methods have spin only where it found one. Wavenumbers are with the slab held still, so by the reduced mass the stretch of a bond to one of its atoms is too low, by up to about half where that atom is much the lighter. Reactants and products are each at their lowest found, and apart, from runs that aren't among those timed here. For a metal complex that any cycle doses, a whole silane, H2, O2, O3 and N2O, that is only among the forms in which it lands from the gas. Atoms count as bonded within 1.22 times the sum of their covalent radii plus 0.1 Å, and hollows of different stacking aren't told apart.", "search": "The learned potential PET-MAD began 36 scans and 80 guesses with the bonds half made, and refined the lowest, which it also tried at 24 other places. Another learned potential climbed from 32 copies of the lowest tops. DFT tried 2 of the lowest paths, and a lower one may exist. Moves between sites and conformers are taken to be faster than the step. One calculator jumped between all these structures, which is the likely cause of any warning on its trajectory's energy.", "known_errors": ["Against 15 barriers of small molecules on Ru, Rh, Ir and NiAl, derived from measurements (three are those of functionals that match molecular beams, one of them RPBE), the mean absolute error was 0.41 eV (46% of the mean size) in rev-vdW-DF2, 0.50 (55%) in r²SCAN+rVV10, 0.35 (39%) in optB88-vdW and 0.16 (18%) in RPBE. On average rev-vdW-DF2 put the 7 from the gas 0.56 eV (77%) too low, the 5 splittings on the surface 0.29 eV (31%) too low and the 3 recombinations 0.28 eV (22%) too high. In rev-vdW-DF2, 29 differences between them of over 0.2 eV (0.87 on average) were 58% off, and 86% had the right sign. So rev-vdW-DF2 missed our pass mark (0.2 eV and 25%, with differences under 50% off and 85% right in sign). RPBE met it. Trends between faces are barely tested. No measured case had a halogen, a precursor or a large ligand, or was on Mo or a silicide.", "In all 26 whole reactions that were checked against tabulated enthalpies (of metal halides, carbonyls and RuO₄), all four methods put the way from the gaseous precursor to the film too far uphill, by a mean 1.6 to 1.9 eV a molecule (47% to 57% of the mean size). Their spread doesn't show this error, and how it's shared among the steps is unknown.", "A random 162 steps were searched again on PET-MAD alone, about three times as hard and from another seed. In rev-vdW-DF2 its top was over 0.1 eV lower (about 14% of a typical barrier) in 24, and that much higher in 11. Only 10 of the lower ones were converged saddles that lead to the products, and those were at most 0.5 eV lower.", "As a test of the program alone, VASP made r²SCAN+rVV10 single points on the same structures for 1099 steps of smaller fragments without spin. Its barriers differed from our DFT code's by a mean 0.004 eV (0.6% of their mean size), and by at most 0.03."], "outcome": "The top is a saddle that was converged on DFT's forces, with a negative curvature along its mode. DFT relaxations from its two sides gave the structures before and after it. Those could stop at 0.05 eV/Å, so either may be a shelf and no true minimum.", "top_above_the_reactants_eV": {"r²SCAN+rVV10": 1.27, "optB88-vdW": 1.02, "RPBE": 1.11}, "reaction_energy_eV": {"rev-vdW-DF2": 0.5, "r²SCAN+rVV10": 0.6, "optB88-vdW": 0.34, "RPBE": 0.09, "range": "0.51 eV, 133% of their mean size (0.26 eV without RPBE)", "signs": "agree"}, "rates": {"about": "By transition-state theory, at kT/h over the highest in free energy of the top and the two sides, with no tunnelling, diffusion or count of equivalent paths. Where two fragments meet, a constant is per site, and is to be multiplied by both coverages. The adsorbate's atoms vibrate harmonically on a rigid slab, with imaginary modes and those under 50 cm⁻¹ raised to that, which understates the entropy of what is loosely bound.", "°C": [200, 300, 400], "forward": {"rev-vdW-DF2_zero_point_change_to_the_top_eV": 0.0, "rev-vdW-DF2_prefactor_over_the_top_at_300_°C_per_s": "1.5e+13", "log10_rate_constant_per_s": {"rev-vdW-DF2": [0.8, 3.0, 4.5], "r²SCAN+rVV10": [-0.4, 2.0, 3.7], "optB88-vdW": [2.3, 4.2, 5.5], "RPBE": [1.3, 3.4, 4.8], "range": [2.7, 2.2, 1.8], "range_without_RPBE": [2.7, 2.2, 1.8]}}, "backward": {"rev-vdW-DF2_zero_point_change_to_the_top_eV": 0.01, "rev-vdW-DF2_prefactor_over_the_top_at_300_°C_per_s": "2.8e+11", "log10_rate_constant_per_s": {"rev-vdW-DF2": [4.3, 5.5, 6.4], "r²SCAN+rVV10": [4.2, 5.4, 6.3], "optB88-vdW": [4.1, 5.3, 6.2], "RPBE": [0.4, 2.3, 3.7], "range": [3.9, 3.2, 2.7], "range_without_RPBE": [0.2, 0.2, 0.2]}}}, "in_rev-vdW-DF2": {"apart": {"Al(CH3)3*": "Al to 2 Al and 1 Ti; C to 1 Al (×2)", "TiBr4*": "Ti to 4 Al and 1 Ti; Br to 1 Al (×4)", "Al(CH3)3Br*": "Br to 1 Al", "TiBr3*": "Ti to 4 Al and 1 Ti; Br to 1 Al (×3)"}, "along_the_path": {"before": {"eV_against_the_top_on_the_structures_mesh": -0.91, "parting_Ti14–Br15_Å": 2.6, "forming_Al1–Br15_Å": 5.69, "bonded": "Al to 2 Al; Ti to 4 Al and 1 Ti; Br to 1 Al (×4)"}, "top": {"eV_against_the_top_on_the_structures_mesh": 0.0, "parting_Ti14–Br15_Å": 3.93, "forming_Al1–Br15_Å": 2.77, "bonded": "Al to 1 Al; C to 1 Al; Ti to 4 Al and 1 Ti; Br to 1 Al (×4)"}, "after": {"eV_against_the_top_on_the_structures_mesh": -0.65, "parting_Ti14–Br15_Å": 6.22, "forming_Al1–Br15_Å": 2.67, "bonded": "Ti to 4 Al and 1 Ti; Br to 1 Al (×4)"}}, "at_the_top": {"bonds_to_the_slab_Å": {"Al1–Al(s)": [3.04], "C2–Al(s)": [2.2], "Ti14–Ti(s)": [2.7], "Ti14–Al(s)": [2.84, 2.96, 2.98, 3.08], "Br15–Al(s)": [2.53], "Br16–Al(s)": [2.83], "Br17–Al(s)": [2.52], "Br18–Al(s)": [2.58]}, "own_bonds_Å": {"Al1–C2": 2.18, "Al1–C6": 1.96, "Al1–C10": 1.98, "Al1–Br15": 2.77, "Ti14–Br16": 2.47, "Ti14–Br17": 2.64, "Ti14–Br18": 2.54}, "bader_charge_e": -1.79, "bader_charges_e": {"Al1": 2.17, "C2": -0.9, "C6": -0.7, "C10": -0.73, "Ti14": 1.13, "Br15": -0.78, "Br16": -0.63, "Br17": -0.71, "Br18": -0.69}, "work_function_eV": {"clean": 4.3, "with_it": 4.55}, "d_band_centre_of_the_bonded_atoms_when_clean_eV": 1.23, "moment_of_the_cell_μB": 0.57, "largest_move_of_a_slab_atom_Å": 0.27, "wavenumbers_cm-1": "29i 24 31 38 51 58 64 73 82 85 88 98 103 109 115 116 125 140 162 171 188 195 198 224 280 282 311 350 540 553 582 619 663 679 691 710 1170 1183 1203 1371 1386 1393 1399 1399 1411 2858 2890 2900 2928 2970 2999 3015 3024 3025", "structure_Å": "Al1 0.00 0.00 2.89; C2 1.65 -1.33 2.36; H3 2.54 -0.86 2.80; H4 1.08 -1.82 3.18; H5 1.98 -2.23 1.80; C6 0.97 0.90 4.33; H7 0.34 1.61 4.88; H8 1.34 0.15 5.05; H9 1.85 1.46 3.96; C10 -1.57 -1.17 3.16; H11 -2.54 -0.66 3.02; H12 -1.58 -2.10 2.55; H13 -1.52 -1.48 4.22; Ti14 0.14 5.80 1.48; Br15 -1.43 2.32 2.40; Br16 -1.92 6.67 2.53; Br17 1.56 7.73 2.58; Br18 1.75 4.15 2.53; Al(s) 1.33 -0.76 0.26; Ti(s) 0.02 5.70 -1.21; Al(s) -1.37 3.47 0.14; Al(s) 1.39 7.93 0.07; Al(s) 1.40 3.51 0.06; Al(s) -1.40 7.87 0.02"}}, "doubts": ["Some of these results are doubtful; see the notes after them."], "notes_on_the_results": {"doubts": ["TiBr4* has a moment in r²SCAN+rVV10 that differs from rev-vdW-DF2's by over 2 μB, so that energy may include the slab's own magnetism.", "TiBr4* had the program's warning on its electronic state: unconfirmed state.", "TiBr3* has a moment in r²SCAN+rVV10 that differs from rev-vdW-DF2's by over 2 μB, so that energy may include the slab's own magnetism.", "TiBr3* had the program's warning on its electronic state: unconfirmed state.", "The top has a moment in r²SCAN+rVV10 that differs from rev-vdW-DF2's by over 2 μB, so that energy may include the slab's own magnetism."]}, "run_times": ["a search for a fragment's poses with the learned potential PET-MAD (97 atoms): 842 s on 16 vCPUs (AMD EPYC).", "a search for a step's saddles with the learned potential PET-MAD (102 atoms): 5,324 s on 16 vCPUs (Intel Xeon).", "rev-vdW-DF2 search for a saddle and its ends in our DFT code, with the learned potential PET-MAD choosing the steps (102 atoms): 1,674 s on 16 vCPUs (AMD EPYC).", "rev-vdW-DF2 relaxation of a slab in our DFT code (84 atoms): 22 s on 16 vCPUs (AMD EPYC).", "rev-vdW-DF2 single point on a slab in our DFT code, with a search for lower electronic states, 2 runs (84 atoms): 15 to 220 s each on 16 vCPUs (AMD EPYC).", "r²SCAN+rVV10 single point on a slab in our DFT code, with a search for lower electronic states (84 atoms): 85 s on 16 vCPUs (AMD EPYC).", "optB88-vdW single point on a slab in our DFT code, with a search for lower electronic states (84 atoms): 29 s on 16 vCPUs (AMD EPYC).", "RPBE single point on a slab in our DFT code, with a search for lower electronic states (84 atoms): 21 s on 16 vCPUs (AMD EPYC).", "searches for saddles and their ends with a learned potential, and not DFT (102 atoms): 42 s on one shared H100.", "rev-vdW-DF2 single point on a slab in our DFT code, with a search for lower electronic states (102 atoms): 222 s on 32 vCPUs (Intel Xeon).", "r²SCAN+rVV10 single point on a slab in our DFT code, with a search for lower electronic states (102 atoms): 638 s on 32 vCPUs (AMD EPYC).", "optB88-vdW single point on a slab in our DFT code, with a search for lower electronic states (102 atoms): 141 s on 32 vCPUs (AMD EPYC).", "RPBE single point on a slab in our DFT code, with a search for lower electronic states (102 atoms): 72 s on 32 vCPUs (AMD EPYC).", "rev-vdW-DF2 force constants of an adsorbate by finite differences in our DFT code, 3 runs (102 atoms): 1,280 to 1,667 s each on 16 vCPUs (AMD EPYC, Intel Xeon)."]}